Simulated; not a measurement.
{"material": "amorphous SiO₂/largely crystalline HfO₂ with an oxide layer of Sn, at 10.9×10¹⁴ cations/cm²", "family": "thinner and thicker dipole layers between amorphous silica and largely crystalline hafnia", "design": {"dopant": "Sn", "codopant": null, "share": 50, "cations": 12}, "added_cations_1e14_per_cm2": {"Sn": 10.88}, "method": "Learned potentials made this structure. NEP89 quenched the two films, and PET-MAD relaxed them, and then, with every mass set to 25 u, melted the middle of the stack at 5000 K, held it at 3200 K for 4.5 ps, cooled it to 1400 K in 9 ps and then to 100 K, and relaxed it. r²SCAN at 500 eV (PAW, Γ point, dipole correction) then relaxed it for up to 12 steps, towards 0.12 eV/Å. Atoms tagged 0 stayed where the potentials put them, and those tagged 2 moved as one body. The undoped stacks' and crystalline oxides' values were calculated beforehand in the DFT code, with the same PAW files. A threshold shift is the vacuum step of a blank, which is the same stack with a layer of HfO₂, less this stack's. The blank's layer has as many cations as this one. What HSE06 adds to the blank is taken from a blank with eight. No cell was tested for whether bonds still join the silica to the hafnia.", "check_against_measurements": "At this dose the method failed its check. With La, Al and Y, mean shifts from the blank were 0.37 V off, where predicting no shift gives 0.29, though the three came out in the measured order. From the stack with no layer, which wasn't the check's zero, they were 0.20 V off. The measured values were interpolated or scaled from other doses, and the other elements and quantities are unchecked at this one. No measured shift was compared for Sn.", "limits": "There is no silicon channel, gate metal or fixed charge, and the layer was put at the interface by hand. The potentials have no explicit long-range electrostatics. PET-MAD's energies favour large dipoles more than r²SCAN's do, so it probably exaggerates differences between layers. The slab's free faces can set its gap. The melt's height is fixed by an assumed volume for each oxide, which the added thickness mostly repeats.", "note": "This is one small glass. Its step scatters from glass to glass by 0.6 to 1.2 V, depending on the layer, so only the mean of many is a prediction. A state's shares are as the DFT code divides it among the atoms, and another division would give other shares.", "zero_of_the_shifts": "The blank only adds HfO₂ to HfO₂, which should shift nothing, yet its vacuum step lies 0.41 ± 0.05 V from that of the stack with no layer, for an unknown cause. So the zero of these shifts is unsure by about that much, and those from the blank were mostly more negative than the measured ones.", "threshold_shift_of_all_cells_V": {"mean": 0.073, "standard_error": 0.07, "cells": 122, "mean_from_the_stack_with_no_layer": 0.473}, "r2SCAN": {"vacuum_step_hafnia_less_silica_eV": -1.818, "slab_gap_eV": 2.37, "highest_filled_state_shares": {"Si": 0.0, "O": 0.96, "Hf": 0.04, "Sn": 0.0}, "lowest_empty_state_shares": {"Si": 0.02, "O": 0.6, "Hf": 0.03, "Sn": 0.35}, "threshold_shift_V": 0.294, "largest_force_left_eV_per_angstrom": 1.055, "dopants": {"Sn": {"effective_coordination_number": 4.96, "oxygen_bond_angstrom": 2.04, "share_of_its_oxygens_on_Si": 0.36, "share_of_its_oxygens_on_Hf": 0.44}}, "Si_O_Si_bridges": 41, "oxygens_on_one_Si": 14, "O_O_bonds": 0}, "structure_from_the_learned_potentials": {"cell_angstrom": [10.5, 10.5, 31.0], "elements": "Si O O O O O O O O O Si Si O Si O O O O O Si O O Si Si Si O O Si O O O O O Si Si Si Si O O O Si O Si O O Si O Si O O O O O O O Si Si O O Si O Si Si O O Si O O O O O Si Hf Hf O Hf Hf O O O Hf O Hf O O O O O O O O O O O Hf Hf O O O O O O O O O O O Hf O O O Hf O Hf Hf O Hf O O Hf O Hf Hf O O Hf O O Hf O O Hf Hf O Hf O O O Hf O Hf O O Hf Sn O O O O O O O O O O Sn Sn Sn O O Sn O Sn O O Sn O Sn O O O O O O O Sn Sn Sn O Sn", "tags": "010010000000111110100001100110100011110101010110101010110010011000011110111212122212222222211122112221121221121212111212122211122111212111121221111111111111111111111111111111111111", "positions_angstrom": [[1.001, 0.464, 6.393], [0.798, 9.524, 10.242], [0.733, 9.462, 5.766], [10.414, 1.648, 6.052], [9.354, 7.824, 12.208], [9.079, 9.995, 8.73], [3.467, 5.588, 7.605], [7.79, 6.24, 5.405], [2.524, 7.428, 5.78], [0.857, 7.606, 7.718], [3.625, 1.691, 6.857], [9.263, 5.832, 5.988], [8.527, 0.57, 12.093], [5.561, 9.355, 13.411], [5.254, 4.282, 10.734], [9.691, 3.006, 11.992], [6.885, 3.683, 12.63], [1.061, 4.887, 7.955], [0.603, 10.114, 12.921], [0.24, 6.236, 8.348], [2.949, 3.075, 7.343], [9.174, 3.035, 8.085], [0.988, 7.881, 6.116], [0.198, 6.953, 11.573], [3.728, 3.974, 11.187], [4.939, 6.402, 5.457], [7.831, 2.153, 6.027], [9.104, 1.764, 11.187], [2.848, 10.412, 11.771], [4.55, 7.909, 7.537], [4.8, 1.284, 10.504], [6.599, 3.22, 8.085], [0.977, 0.293, 7.999], [2.572, 4.368, 8.218], [6.707, 4.687, 11.334], [0.031, 0.047, 9.275], [1.49, 9.512, 11.72], [7.165, 9.013, 10.555], [10.41, 6.859, 5.395], [5.137, 8.325, 12.22], [3.802, 6.824, 6.572], [7.908, 2.204, 10.186], [9.294, 2.764, 6.461], [7.746, 4.67, 10.045], [5.089, 1.95, 6.189], [5.649, 8.38, 10.703], [2.853, 4.05, 9.796], [7.906, 3.385, 9.062], [0.268, 5.658, 12.504], [3.947, 0.714, 8.09], [0.312, 8.579, 19.927], [9.305, 6.053, 7.612], [10.327, 1.351, 10.182], [6.349, 5.993, 7.567], [3.282, 5.107, 12.25], [4.032, 1.023, 11.901], [7.565, 9.588, 9.061], [6.233, 4.165, 5.63], [1.523, 7.876, 11.885], [6.339, 5.727, 5.96], [6.504, 0.295, 8.835], [4.955, 0.295, 9.257], [9.637, 6.972, 16.123], [2.498, 0.951, 5.945], [7.126, 8.416, 8.042], [6.422, 2.822, 6.498], [9.533, 4.225, 5.735], [0.09, 6.52, 9.972], [5.617, 7.023, 9.826], [3.519, 2.57, 12.096], [4.626, 9.325, 9.852], [5.906, 7.376, 8.272], [2.242, 2.574, 21.481], [8.689, 0.738, 21.568], [7.194, 9.787, 22.053], [8.809, 6.963, 25.176], [4.11, 7.921, 19.16], [1.806, 8.218, 23.592], [0.764, 5.656, 19.07], [1.809, 0.243, 23.786], [3.558, 9.63, 24.075], [5.308, 8.218, 23.594], [7.269, 6.467, 18.64], [0.062, 5.814, 25.599], [3.558, 3.007, 25.547], [8.809, 5.491, 23.79], [0.058, 8.253, 25.548], [5.307, 2.967, 23.59], [7.054, 3.006, 25.546], [7.058, 8.256, 25.551], [3.56, 0.567, 25.6], [2.811, 7.651, 20.74], [3.333, 4.643, 21.883], [1.248, 1.004, 21.001], [3.559, 4.378, 24.075], [0.058, 9.628, 24.078], [4.616, 3.709, 14.789], [10.318, 9.736, 22.043], [0.059, 3.005, 25.545], [7.058, 0.566, 25.605], [1.809, 2.968, 23.59], [5.413, 4.06, 19.466], [8.516, 7.368, 19.769], [3.559, 5.816, 25.603], [5.38, 9.615, 19.909], [8.808, 8.218, 23.594], [5.31, 0.242, 23.786], [1.775, 9.575, 20.994], [9.362, 10.467, 15.198], [5.307, 5.492, 23.787], [6.874, 1.665, 21.425], [7.058, 9.629, 24.08], [0.18, 6.727, 21.798], [1.81, 6.963, 25.174], [7.162, 3.052, 19.977], [4.102, 1.928, 18.068], [9.634, 9.233, 18.455], [8.808, 0.242, 23.791], [1.942, 3.254, 19.558], [5.309, 1.714, 25.174], [5.774, 6.879, 20.134], [8.808, 1.714, 25.175], [5.308, 6.964, 25.176], [7.057, 5.817, 25.6], [6.801, 4.426, 21.673], [5.28, 0.316, 21.549], [3.561, 9.848, 22.011], [0.059, 0.566, 25.601], [1.81, 1.715, 25.173], [3.025, 7.638, 17.411], [8.4, 6.207, 16.898], [1.77, 5.866, 20.911], [7.057, 4.379, 24.075], [0.072, 7.826, 17.132], [0.06, 4.379, 24.075], [9.129, 2.454, 20.442], [8.268, 4.614, 19.053], [10.408, 0.363, 17.818], [9.351, 8.03, 21.428], [1.811, 5.493, 23.784], [10.346, 3.792, 19.524], [3.554, 8.257, 25.545], [8.808, 2.968, 23.592], [5.133, 5.269, 21.096], [8.963, 4.159, 16.434], [2.714, 9.722, 19.176], [9.624, 2.777, 15.073], [6.186, 6.322, 14.697], [5.511, 6.979, 17.621], [1.464, 3.58, 14.267], [8.631, 10.138, 19.979], [6.909, 6.179, 11.953], [2.017, 0.824, 16.028], [8.564, 5.062, 14.302], [4.818, 8.94, 14.775], [3.105, 0.336, 17.57], [6.44, 10.264, 18.327], [7.844, 6.95, 13.472], [4.749, 9.663, 17.382], [5.108, 0.374, 12.989], [1.693, 6.178, 17.244], [0.129, 5.627, 15.966], [3.604, 3.773, 18.507], [7.688, 8.844, 17.75], [7.208, 8.997, 13.561], [4.662, 7.304, 15.837], [7.072, 3.706, 16.274], [9.22, 9.757, 13.368], [10.208, 3.144, 17.612], [3.015, 6.412, 15.12], [6.919, 1.612, 18.608], [0.624, 4.136, 21.491], [4.071, 1.888, 21.191], [2.711, 4.508, 16.933], [3.464, 5.67, 19.467], [0.073, 1.258, 16.064], [6.454, 4.256, 14.477], [10.229, 4.047, 13.488], [9.16, 7.74, 14.812], [3.049, 4.66, 14.153]]}, "structure_after_r2SCAN": {"cell_angstrom": [10.5, 10.5, 31.0], "elements": "Si O O O O O O O O O Si Si O Si O O O O O Si O O Si Si Si O O Si O O O O O Si Si Si Si O O O Si O Si O O Si O Si O O O O O O O Si Si O O Si O Si Si O O Si O O O O O Si Hf Hf O Hf Hf O O O Hf O Hf O O O O O O O O O O O Hf Hf O O O O O O O O O O O Hf O O O Hf O Hf Hf O Hf O O Hf O Hf Hf O O Hf O O Hf O O Hf Hf O Hf O O O Hf O Hf O O Hf Sn O O O O O O O O O O Sn Sn Sn O O Sn O Sn O O Sn O Sn O O O O O O O Sn Sn Sn O Sn", "tags": "010010000000111110100001100110100011110101010110101010110010011000011110111212122212222222211122112221121221121212111212122211122111212111121221111111111111111111111111111111111111", "positions_angstrom": [[1.001, 0.464, 6.393], [0.804, 9.573, 10.244], [0.733, 9.462, 5.766], [10.414, 1.648, 6.052], [9.474, 7.776, 11.877], [9.079, 9.995, 8.73], [3.467, 5.588, 7.605], [7.79, 6.24, 5.405], [2.524, 7.428, 5.78], [0.857, 7.606, 7.718], [3.625, 1.691, 6.857], [9.263, 5.832, 5.988], [8.711, 1.03, 12.458], [5.698, 9.665, 13.292], [5.258, 4.395, 10.76], [9.922, 3.322, 11.718], [7.036, 3.887, 12.579], [1.061, 4.887, 7.955], [0.66, 10.186, 12.934], [0.24, 6.236, 8.348], [2.949, 3.075, 7.343], [9.174, 3.035, 8.085], [0.988, 7.881, 6.116], [0.379, 7.005, 11.505], [3.726, 4.098, 11.202], [4.939, 6.402, 5.457], [7.831, 2.153, 6.027], [9.198, 1.97, 11.218], [2.858, 10.554, 11.741], [4.55, 7.909, 7.537], [4.746, 1.458, 10.395], [6.599, 3.22, 8.085], [0.977, 0.293, 7.999], [2.572, 4.368, 8.218], [6.735, 4.836, 11.255], [0.021, 0.067, 9.271], [1.529, 9.601, 11.703], [7.186, 9.047, 10.566], [10.41, 6.859, 5.395], [5.276, 8.477, 12.261], [3.802, 6.824, 6.572], [7.93, 2.258, 10.25], [9.294, 2.764, 6.461], [7.75, 4.729, 9.97], [5.089, 1.95, 6.189], [5.652, 8.441, 10.705], [2.855, 4.128, 9.814], [7.906, 3.385, 9.062], [0.643, 5.798, 12.551], [3.947, 0.714, 8.09], [0.656, 9.151, 19.295], [9.305, 6.053, 7.612], [10.308, 1.349, 10.208], [6.349, 5.993, 7.567], [3.312, 5.2, 12.318], [4.024, 1.183, 11.81], [7.565, 9.588, 9.061], [6.233, 4.165, 5.63], [1.669, 7.985, 11.841], [6.339, 5.727, 5.96], [6.504, 0.295, 8.835], [4.957, 0.355, 9.258], [9.851, 7.465, 15.833], [2.498, 0.951, 5.945], [7.126, 8.416, 8.042], [6.422, 2.822, 6.498], [9.533, 4.225, 5.735], [0.254, 6.463, 9.964], [5.568, 7.092, 9.827], [3.509, 2.7, 12.101], [4.621, 9.42, 9.922], [5.906, 7.376, 8.272], [2.756, 3.005, 21.012], [9.217, 1.252, 21.076], [7.762, 10.244, 21.504], [9.302, 7.435, 24.665], [4.588, 8.633, 18.742], [2.298, 8.69, 23.081], [1.178, 6.11, 18.687], [2.302, 0.715, 23.275], [4.051, 10.102, 23.564], [5.801, 8.69, 23.083], [7.463, 6.714, 18.308], [0.554, 6.286, 25.088], [4.051, 3.479, 25.036], [9.301, 5.963, 23.279], [0.551, 8.725, 25.037], [5.8, 3.439, 23.079], [7.547, 3.478, 25.035], [7.551, 8.728, 25.04], [4.052, 1.038, 25.089], [3.219, 8.125, 20.231], [3.792, 5.088, 21.448], [1.706, 1.472, 20.594], [4.052, 4.85, 23.564], [0.551, 10.1, 23.567], [4.809, 4.166, 14.78], [10.764, 10.21, 21.534], [0.552, 3.477, 25.034], [7.55, 1.038, 25.094], [2.302, 3.44, 23.079], [6.085, 4.828, 18.775], [8.651, 7.743, 19.379], [4.052, 6.288, 25.092], [5.944, 10.17, 19.411], [9.3, 8.69, 23.083], [5.803, 0.714, 23.275], [2.175, 9.994, 20.554], [10.022, 10.984, 15.54], [5.8, 5.964, 23.276], [7.361, 2.145, 20.945], [7.551, 10.1, 23.569], [0.605, 7.302, 21.246], [2.303, 7.435, 24.663], [7.634, 3.544, 19.514], [4.532, 2.392, 17.692], [10.228, 10.118, 17.75], [9.3, 0.714, 23.28], [2.397, 3.585, 19.064], [5.802, 2.185, 24.663], [6.031, 7.452, 19.803], [9.301, 2.186, 24.664], [5.801, 7.435, 24.665], [7.55, 6.289, 25.089], [7.258, 4.941, 21.109], [5.788, 0.807, 21.054], [4.042, 10.346, 21.491], [0.552, 1.038, 25.09], [2.302, 2.187, 24.662], [3.359, 8.07, 17.112], [8.557, 6.834, 16.569], [2.201, 6.375, 20.532], [7.55, 4.851, 23.564], [0.41, 8.319, 16.716], [0.552, 4.851, 23.564], [9.586, 3.017, 20.031], [8.84, 4.967, 18.412], [11.719, 1.016, 17.479], [9.722, 8.562, 20.809], [2.304, 5.965, 23.273], [10.945, 4.195, 19.086], [4.047, 8.729, 25.034], [9.3, 3.439, 23.081], [5.521, 5.756, 20.609], [9.127, 4.636, 16.344], [3.206, 10.276, 18.831], [9.494, 3.189, 14.898], [6.299, 6.773, 14.46], [5.879, 7.625, 17.288], [1.394, 3.703, 14.336], [9.26, 10.84, 19.377], [6.894, 6.339, 11.85], [2.669, 1.64, 15.439], [8.646, 5.571, 14.032], [4.9, 9.354, 14.64], [3.296, 0.922, 17.179], [6.801, 10.884, 17.736], [7.979, 7.355, 13.138], [5.022, 10.256, 17.034], [5.211, 0.622, 12.796], [1.955, 6.679, 16.827], [0.247, 6.049, 15.722], [4.085, 4.244, 18.018], [8.262, 9.718, 17.156], [7.357, 9.377, 13.486], [4.804, 7.659, 15.555], [7.191, 4.42, 16.169], [9.384, 10.25, 13.77], [10.698, 3.577, 17.17], [3.064, 6.751, 14.931], [7.392, 2.19, 18.093], [1.127, 4.598, 21.04], [4.61, 2.427, 20.649], [2.846, 4.865, 16.571], [3.848, 5.947, 19.09], [0.763, 2.185, 15.695], [6.614, 4.748, 14.312], [10.169, 4.316, 13.34], [9.42, 8.251, 14.498], [3.055, 4.807, 14.236]]}, "run_times": ["melt and quench of 2 cells with the learned potential PET-MAD, 64 runs (180 atoms): 2,368 to 6,278 s each on 4 vCPUs (AMD EPYC, Intel Xeon).", "r²SCAN relaxation, 126 runs (180 atoms): 95 to 953 s each on 16 vCPUs (AMD EPYC, Intel Xeon).", "HSE06 single point, 4 runs (180 atoms): 495 to 912 s each on 16 vCPUs (AMD EPYC, Intel Xeon)."]}